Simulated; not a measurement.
{"formula": "Zr6Nb2O17", "space_group": "C2", "property": "spin–orbit splittings at the band edges", "method": {"name": "r²SCAN with spin–orbit coupling", "program": "dft", "known_error": "In our tests on 11 semiconductors with no atom heavier than tellurium, r²SCAN's split-off energies were typically 5% under the measured ones (in Carrier and Wei, arXiv:cond-mat/0403409), while its gaps are usually too narrow, and its spin splittings have had only one test against measurement (Sakano et al., arXiv:1205.3005)."}, "notes": ["The bands, and so the gap, were made self-consistent with spin–orbit coupling, with no atom moved.", "Coordinates of k are in the reciprocal axes of the conventional cell.", "The remaining notes are on the crystal's structure and ground state.", "In a wide-gap oxide of Ti, V, Nb, Ta, Mo or W, the gap in r²SCAN is typically 0 to 15% below the measured edge of absorption, by our tests."], "structure": {"cell": {"a": 41.522, "b": 5.25, "c": 4.98, "beta": 95.91}, "sites": [["Zr", "2a", 0, 0.0031, 0], ["Zr", "2b", 0, 0.5, 0.5], ["Zr", "4c", 0.0648, 0.1277, 0.5385], ["Zr", "4c", 0.1271, 0.1965, 0.1274], ["Zr", "4c", 0.1275, 0.6921, 0.6042], ["Zr", "4c", 0.1903, 0.619, 0.19], ["Zr", "4c", 0.2484, 0.6994, 0.7353], ["Nb", "4c", 0.0653, 0.6298, 0.0794], ["Nb", "4c", 0.1877, 0.123, 0.652], ["O", "4c", 0.0233, 0.1755, 0.714], ["O", "4c", 0.0261, 0.6708, 0.8329], ["O", "4c", 0.0355, 0.3503, 0.2539], ["O", "4c", 0.0353, 0.8379, 0.3024], ["O", "4c", 0.083, 0.3192, 0.8979], ["O", "4c", 0.0843, 0.8054, 0.782], ["O", "4c", 0.0955, 0.4299, 0.3828], ["O", "4c", 0.0953, 0.9146, 0.2876], ["O", "4c", 0.1412, 0.0484, 0.7807], ["O", "4c", 0.1426, 0.5429, 0.9688], ["O", "4c", 0.1583, 0.3898, 0.4426], ["O", "4c", 0.1586, 0.8987, 0.3482], ["O", "4c", 0.1957, 0.257, 0.0025], ["O", "4c", 0.1969, 0.787, 0.8265], ["O", "4c", 0.2178, 0.3982, 0.5193], ["O", "4c", 0.2192, 0.9241, 0.4155], ["O", "4c", 0.244, 0.5597, 0.1065]], "relaxed_in": "r²SCAN", "starting_structure": "a calculated one from the Materials Project"}, "values": {"r²SCAN_gap_without_the_coupling_eV": 3.38, "r²SCAN_gap_with_the_coupling_eV": 3.38, "valence_top_at": "Γ", "conduction_bottom_at": "near k = (1.2, 0.14, −0.49)", "valence_spin_splitting_meV": 0, "valence_spin_splitting_coefficient_α_eV_Å": "under 0.05", "conduction_spin_splitting_meV": 13}, "ground_state": {"method": "r²SCAN", "program": "dft", "energy_above_hull_meV_per_atom": 20, "magnetic_order": "none"}, "notes_on_the_results": {"notes": ["Without the coupling, neither edge is a threefold level that lies clear of the other bands, so no split-off energy is given.", "Spins at the valence edge: the band's two branches lie within 1 meV of each other. Near Γ they have no splitting that is linear in k, or one with a coefficient under 0.05 eV Å.", "Spins at the conduction edge: the band's two branches lie 13 meV apart. The edge lies 0.166 Å⁻¹ from the zone-boundary point k = (1, 0, −0.5), where time reversal makes them meet, and 9.6 meV lower than the band there. The mean of the two branches is lower at the edge too, and without the coupling the edge already lies 0.20 Å⁻¹ from that point. So it has been moved by something besides the splitting, and no linear coefficient describes it. Close to that point the band's branches part by 2αk, with α of 0.06 eV Å roughly across [0 0 1] and next to nothing along it, which doesn't count as the edge's."]}, "run_times": {"this_property": ["r²SCAN+SOC single point with band energies (50 atoms, 25 k-points, with a search for the band edges over many further k-points): 4.7 min on 16 vCPUs (AMD EPYC)."]}}